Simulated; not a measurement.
{"material": "amorphous BaSiO₃ on GaN", "family": "amorphous insulators on GaN and silicon carbide", "design": {"channel": "GaN", "host": "Ba", "guest": "Si", "share": 0.5, "nitrogen": 0}, "what": "one cell of amorphous BaSiO₃", "formula": "Ba21O63Si21", "method": "Quenched from the melt with the learned potential PET-MAD, which also gave the vibrations, and relaxed with its cell in r²SCAN (our DFT code). The gap with vibrations is from one snapshot, so its difference from the gap at rest is noisy. A gap is at Γ. It passes over one filled level for every 20 anions, and up to as many empty ones that are spread over fewer than ten atoms. The optical permittivity is from r²SCAN in VASP.", "check_against_measurements": {"summary": "Barriers for holes were compared with 18 photoemission values from three groups, mostly of simple oxides on GaN. A change of insulator within one group's values was 0.63 eV off, against 1.03 eV for predicting no change, but among the metal oxides alone it was hardly better than predicting no change. Barriers for electrons failed the same check (1.6 eV off, no better than no change), and oxynitrides, the interface's own dipole and the other properties are unchecked.", "properties": {"barrier for holes": {"bar": "missed, with an error in a change of 0.63 eV, where 0.5 was allowed and predicting no change gives 1.03", "least_change_taken_as_resolved": "0.65 eV"}}, "failed": {"barrier for electrons": "an error in a change of 1.63 eV, against a bar of 0.50 and 1.60 for predicting no change"}}, "known_limit": "Against 12 measured cases on GaN and SiC, ten of this method's conduction edges were within about 0.8 eV, as often high as low. MgO's was about 3 eV too low, and that of an oxide of Al and Ti 1.5 eV too high. So a change in the barrier for electrons between insulators was no better than predicting none.", "caveats": ["By our own rule, a cell is partly crystallised if its cations' strongest Bragg peak is over half a perfect crystal's. Glassy ones have 0.15 to 0.4 of it, and some lie between.", "The hybrid's gaps of these glasses can miss those of real films by about 2 eV either way. Silica's is 9.9 eV against a measured 8.9 (Afanas'ev and Stesmans, 2000), and MgO's barriers on GaN are 2.3 eV for holes and 0.1 for electrons, against a measured 1.2 and 2.8 (Supardan and colleagues, 2019)."], "quench_ps": 13.8, "partly_crystallised": false, "density_g_cm3": 3.925, "optical_permittivity_zz": 2.666, "gap_ev": {"r2scan": 3.826, "hse06": 4.757, "dielectric_dependent_pbe0": 6.577, "dielectric_dependent_pbe0_with_vibrations": 6.398}, "cations": {"Ba": {"anions_around": 6.19, "median_bond_angstrom": 2.732}, "Si": {"anions_around": 4.0, "median_bond_angstrom": 1.629}}, "largest_force_left_ev_angstrom": 0.05, "structure_from_learned_potential": {"lattice_angstrom": [[12.419, 0.0, 0.0], [0.0, 12.419, 0.0], [0.0, 0.0, 12.419]], "sites_fractional": [["Ba", 0.2143, 0.5383, 0.7323], ["O", 0.8562, 0.8081, 0.0882], ["O", 0.5305, 0.5115, 0.1909], ["Ba", 0.8289, 0.5337, 0.5603], ["Si", 0.5343, 0.1782, 0.0659], ["O", 0.2649, 0.3175, 0.0277], ["O", 0.6901, 0.6513, 0.3988], ["Si", 0.7994, 0.0242, 0.8364], ["O", 0.0224, 0.8467, 0.2857], ["O", 0.6512, 0.6755, 0.1341], ["O", 0.7076, 0.3446, 0.8845], ["O", 0.952, 0.5184, 0.3912], ["O", 0.2109, 0.9018, 0.1976], ["O", 0.7393, 0.0943, 0.4932], ["Si", 0.427, 0.2061, 0.5199], ["Ba", 0.8682, 0.1245, 0.1388], ["Si", 0.9482, 0.7159, 0.076], ["O", 0.4221, 0.8297, 0.7809], ["Ba", 0.3842, 0.3648, 0.192], ["Si", 0.5981, 0.398, 0.5027], ["O", 0.68, 0.4897, 0.0351], ["Ba", 0.4703, 0.0252, 0.7588], ["Ba", 0.3979, 0.9037, 0.07], ["Si", 0.6366, 0.0291, 0.0003], ["O", 0.2141, 0.2426, 0.2503], ["O", 0.5137, 0.6778, 0.524], ["O", 0.6992, 0.0479, 0.7571], ["Si", 0.1991, 0.2418, 0.5815], ["O", 0.5088, 0.5956, 0.9894], ["O", 0.178, 0.2195, 0.4527], ["O", 0.2287, 0.8524, 0.4088], ["O", 0.5973, 0.9096, 0.9902], ["Ba", 0.5634, 0.0313, 0.3691], ["Ba", 0.7726, 0.5049, 0.2631], ["O", 0.3282, 0.2542, 0.5964], ["Si", 0.0034, 0.1713, 0.8552], ["O", 0.9218, 0.3209, 0.5901], ["O", 0.4032, 0.5409, 0.6446], ["O", 0.1365, 0.1424, 0.6335], ["Si", 0.01, 0.3593, 0.6764], ["Ba", 0.4781, 0.6888, 0.2979], ["O", 0.3436, 0.4238, 0.8539], ["Ba", 0.9538, 0.4494, 0.9412], ["Ba", 0.0663, 0.9845, 0.4619], ["Si", 0.312, 0.7891, 0.8376], ["Si", 0.257, 0.1804, 0.3518], ["O", 0.6231, 0.8447, 0.4602], ["Ba", 0.5297, 0.4696, 0.7983], ["O", 0.8926, 0.1146, 0.81], ["O", 0.1481, 0.4691, 0.921], ["Si", 0.2773, 0.9213, 0.312], ["Si", 0.0765, 0.887, 0.1746], ["Ba", 0.9929, 0.3213, 0.3948], ["Ba", 0.7271, 0.7537, 0.9442], ["O", 0.0132, 0.2809, 0.7825], ["O", 0.6994, 0.3885, 0.4239], ["O", 0.5006, 0.4769, 0.4588], ["O", 0.7963, 0.325, 0.0896], ["O", 0.8747, 0.9393, 0.4475], ["O", 0.4033, 0.9066, 0.2874], ["O", 0.4593, 0.0867, 0.5516], ["O", 0.7598, 0.0499, 0.9618], ["O", 0.0389, 0.999, 0.124], ["O", 0.627, 0.093, 0.1178], ["O", 0.5345, 0.2798, 0.5218], ["O", 0.2617, 0.8737, 0.9232], ["O", 0.2497, 0.0503, 0.3431], ["O", 0.7558, 0.0178, 0.2919], ["Si", 0.1525, 0.0375, 0.7152], ["O", 0.9417, 0.6246, 0.1693], ["O", 0.9189, 0.1336, 0.366], ["Si", 0.2645, 0.4249, 0.9571], ["Si", 0.8219, 0.0519, 0.4004], ["O", 0.3791, 0.708, 0.1158], ["O", 0.0668, 0.7835, 0.0888], ["Si", 0.5905, 0.5691, 0.0927], ["O", 0.0027, 0.2029, 0.9786], ["O", 0.4232, 0.1635, 0.1249], ["O", 0.5802, 0.3001, 0.0576], ["O", 0.3319, 0.6113, 0.4494], ["O", 0.072, 0.9463, 0.6728], ["O", 0.8427, 0.9034, 0.8265], ["O", 0.6422, 0.4272, 0.6222], ["Ba", 0.8018, 0.8103, 0.2848], ["Ba", 0.092, 0.646, 0.3143], ["O", 0.3173, 0.5159, 0.0466], ["O", 0.2229, 0.7509, 0.7484], ["Si", 0.3804, 0.627, 0.0167], ["O", 0.3362, 0.6733, 0.9033], ["Ba", 0.3354, 0.8139, 0.5832], ["O", 0.1054, 0.0876, 0.8327], ["Ba", 0.7719, 0.9048, 0.6148], ["Ba", 0.741, 0.2318, 0.654], ["Si", 0.4304, 0.5704, 0.5231], ["Ba", 0.0538, 0.8374, 0.864], ["O", 0.5442, 0.1136, 0.947], ["O", 0.1334, 0.3499, 0.6165], ["O", 0.3797, 0.2124, 0.3934], ["O", 0.9409, 0.668, 0.9542], ["Ba", 0.1922, 0.137, 0.0599], ["O", 0.9932, 0.4807, 0.7145], ["O", 0.2763, 0.0087, 0.7151], ["Si", 0.6391, 0.7196, 0.4988], ["Si", 0.6979, 0.3574, 0.012], ["O", 0.715, 0.7085, 0.604]]}, "structure_after_r2scan": {"lattice_angstrom": [[12.18, -0.154, -0.067], [-0.154, 12.517, -0.175], [-0.067, -0.175, 12.44]], "sites_fractional": [["Ba", 0.208, 0.5406, 0.7436], ["O", 0.8627, 0.8004, 0.0841], ["O", 0.5327, 0.5145, 0.1865], ["Ba", 0.835, 0.5384, 0.5605], ["Si", 0.5293, 0.1766, 0.0695], ["O", 0.2701, 0.3179, 0.0291], ["O", 0.697, 0.6534, 0.3978], ["Si", 0.7919, 0.0265, 0.8402], ["O", 0.0211, 0.8449, 0.2786], ["O", 0.6618, 0.6728, 0.1324], ["O", 0.7005, 0.3376, 0.8776], ["O", 0.9561, 0.5213, 0.3868], ["O", 0.213, 0.9039, 0.1976], ["O", 0.7482, 0.0967, 0.4943], ["Si", 0.4306, 0.2082, 0.5255], ["Ba", 0.8742, 0.1306, 0.1413], ["Si", 0.9524, 0.7082, 0.0674], ["O", 0.4209, 0.8277, 0.7819], ["Ba", 0.3859, 0.367, 0.197], ["Si", 0.6015, 0.4013, 0.5047], ["O", 0.6741, 0.4872, 0.0241], ["Ba", 0.46, 0.0258, 0.7593], ["Ba", 0.4003, 0.9059, 0.0749], ["Si", 0.6368, 0.0291, 0.0112], ["O", 0.2162, 0.236, 0.2528], ["O", 0.5189, 0.674, 0.5215], ["O", 0.6893, 0.0436, 0.7604], ["Si", 0.1986, 0.2399, 0.5833], ["O", 0.5084, 0.6029, 0.9884], ["O", 0.179, 0.2148, 0.4542], ["O", 0.231, 0.8493, 0.4061], ["O", 0.6068, 0.9068, 0.0125], ["Ba", 0.5657, 0.03, 0.3776], ["Ba", 0.7744, 0.5052, 0.2594], ["O", 0.3302, 0.2548, 0.6017], ["Si", 0.002, 0.1719, 0.855], ["O", 0.9161, 0.3182, 0.5922], ["O", 0.394, 0.55, 0.6387], ["O", 0.1345, 0.141, 0.6336], ["Si", 0.0078, 0.356, 0.6792], ["Ba", 0.483, 0.6933, 0.2983], ["O", 0.3446, 0.4255, 0.8561], ["Ba", 0.9482, 0.4497, 0.9451], ["Ba", 0.0708, 0.9847, 0.4568], ["Si", 0.3085, 0.7911, 0.8405], ["Si", 0.2605, 0.1778, 0.3542], ["O", 0.6262, 0.8436, 0.4605], ["Ba", 0.528, 0.4797, 0.7929], ["O", 0.8865, 0.1162, 0.8095], ["O", 0.1462, 0.4627, 0.9261], ["Si", 0.2813, 0.9199, 0.3129], ["Si", 0.0774, 0.8833, 0.169], ["Ba", 0.9928, 0.3235, 0.4016], ["Ba", 0.7264, 0.7534, 0.9407], ["O", 0.0129, 0.2796, 0.7837], ["O", 0.7005, 0.3927, 0.4221], ["O", 0.4975, 0.4701, 0.4604], ["O", 0.7935, 0.3286, 0.083], ["O", 0.8764, 0.9409, 0.4391], ["O", 0.4089, 0.9045, 0.2891], ["O", 0.4618, 0.0911, 0.558], ["O", 0.7574, 0.0585, 0.9654], ["O", 0.0393, 0.9903, 0.1132], ["O", 0.6278, 0.1024, 0.124], ["O", 0.5414, 0.2823, 0.5311], ["O", 0.2637, 0.8815, 0.9238], ["O", 0.2576, 0.048, 0.3473], ["O", 0.755, 0.0207, 0.289], ["Si", 0.1395, 0.0342, 0.7094], ["O", 0.9465, 0.6128, 0.1528], ["O", 0.9272, 0.1332, 0.3625], ["Si", 0.2659, 0.4236, 0.96], ["Si", 0.8261, 0.0535, 0.3976], ["O", 0.3794, 0.7124, 0.1191], ["O", 0.0741, 0.7762, 0.0853], ["Si", 0.5925, 0.57, 0.0883], ["O", 0.0045, 0.2021, 0.9794], ["O", 0.4177, 0.1622, 0.13], ["O", 0.5737, 0.2978, 0.0525], ["O", 0.3349, 0.6072, 0.4363], ["O", 0.0453, 0.9509, 0.6675], ["O", 0.8365, 0.9075, 0.8343], ["O", 0.6483, 0.4392, 0.6225], ["Ba", 0.7977, 0.8137, 0.277], ["Ba", 0.096, 0.6472, 0.3042], ["O", 0.3172, 0.519, 0.049], ["O", 0.2139, 0.7512, 0.7532], ["Si", 0.3784, 0.6311, 0.0188], ["O", 0.3307, 0.6784, 0.9078], ["Ba", 0.3303, 0.7998, 0.5852], ["O", 0.1024, 0.0872, 0.8296], ["Ba", 0.7898, 0.911, 0.6159], ["Ba", 0.7336, 0.232, 0.6626], ["Si", 0.4296, 0.5688, 0.5176], ["Ba", 0.0489, 0.8487, 0.8712], ["O", 0.5352, 0.0999, 0.9554], ["O", 0.132, 0.3467, 0.6177], ["O", 0.3848, 0.214, 0.3986], ["O", 0.9416, 0.6661, 0.9427], ["Ba", 0.1955, 0.1352, 0.0577], ["O", 0.9928, 0.477, 0.7185], ["O", 0.2611, 0.9928, 0.7038], ["Si", 0.6459, 0.7215, 0.4985], ["Si", 0.692, 0.3551, 0.0051], ["O", 0.7244, 0.7148, 0.6036]]}, "run_times": ["r²SCAN and HSE06 on the channel's crystal in our DFT code (4 atoms): 11 s on 16 vCPUs (Intel Xeon).", "melt, quench and vibrations of the glass with PET-MAD, 6 runs (105 atoms): 1,019 to 1,570 s each on 4 vCPUs (AMD EPYC, Intel Xeon).", "r²SCAN relaxation of the glass in our DFT code, 6 runs (105 atoms): 133 to 418 s each on 16 vCPUs (AMD EPYC).", "levels of the glass in our DFT code, once with HSE06 and twice with dielectric-dependent PBE0, 6 runs (105 atoms): 228 to 705 s each on 16 vCPUs (AMD EPYC, Intel Xeon).", "melt and quench of the insulator on the channel with PET-MAD, 10 runs (287 atoms): 777 to 1,509 s each on 16 vCPUs (AMD EPYC, Intel Xeon).", "r²SCAN relaxation of the stack in our DFT code, 10 runs (377 atoms): 373 to 1,423 s each on 16 vCPUs (AMD EPYC, Intel Xeon)."]}